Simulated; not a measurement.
{"formula": "Sr2LuWO6", "space_group": "C2/m", "property": "effective masses", "method": {"name": "r²SCAN+U without spin–orbit coupling or phonons, as the bare bands' conductivity masses, averaged over each edge's carriers at 300 K", "program": "The DFT code and BoltzTraP2 26.3.1"}, "notes": ["A carrier's mass is the harmonic mean over directions.", "The distance to the next band is the least at one k-point, among the states within 0.1 eV of the edge.", "The masses are averaged over magnetic domains.", "Spin–orbit coupling on its heavy atoms can change the masses markedly.", "r²SCAN puts lutetium's filled 4f level too high, so it may form the valence top here or mix into it, where a real crystal's doesn't.", "The moments are held in their order, which a real crystal may have lost at 300 K. Another order, even of nearly the same energy, can halve or double a heavy mass.", "These masses can depend strongly on the U, and with the same U two codes differed by a quarter in one of our tests. Real carriers in such a crystal may hop as small polarons, which are left out.", "The remaining notes are on the crystal's structure and ground state.", "The gap in r²SCAN+U may be too narrow, but a U on Mo or W can also open a gap in a crystal that is really a metal.", "The magnetic orders were compared without spin–orbit coupling, which is strong on W, and can change which is lowest.", "r²SCAN+U can choose the wrong magnetic order, or give one to a crystal that really has none.", "A U can give moments to a compound with one d electron that really has none, as it does the metal SrVO₃, and VO₂, whose ions really pair."], "caution": "Some of these results are doubtful; see the notes after them.", "structure": {"cell": {"a": 9.905, "b": 5.827, "c": 5.848, "beta": 125.82}, "sites": [["Sr", "4i", 0.2484, 0, 0.7349], ["Lu", "2a", 0, 0, 0], ["W", "2d", 0, 0.5, 0.5], ["O", "4i", 0.2686, 0, 0.1885], ["O", "8j", 0.0449, 0.2587, 0.3054]], "relaxed_in": "r²SCAN+U (U = 3 eV on W)", "starting_structure": "a calculated one, made by putting other elements into a structure from the Materials Project or the Crystallography Open Database and relaxing it with the learned potential PET-OMat"}, "values": {"electron_mass_mₑ": 0.98, "electron_masses_by_direction_mₑ": {"at 4° from the normal to the bc plane": 0.66, "at 4° from c": 1.3, "along b": 1.3}, "electron_density_of_states_mass_mₑ": 2.2, "effective_density_of_conduction_states_at_300_K_per_cm3": 8.2e+19, "distance_to_the_next_conduction_band_of_its_spin_eV": 0.11, "hole_mass_mₑ": 5.2, "hole_masses_by_direction_mₑ": {"at 2° from c": 3.5, "along b": 3.7, "at 2° from the normal to the bc plane": 43}, "hole_density_of_states_mass_mₑ": 7.5, "effective_density_of_valence_states_at_300_K_per_cm3": 5.2e+20, "distance_to_the_next_valence_band_of_its_spin_eV": 2.18}, "ground_state": {"method": "r²SCAN+U", "program": "dft", "energy_above_hull_meV_per_atom": 2, "magnetic_order": "antiferromagnetic"}, "notes_on_the_results": {"notes": ["The magnetic cell is twice as large as the crystal's primitive cell. That folds the bands, so the next band can be the same one, brought from another wavevector.", "The remaining notes are on the crystal's structure and ground state.", "The lowest calculated mixture of competing phases rests on the fitted energy of W, with which that metal's compounds are usually off by 0.1 eV for each of its atoms, and seldom by over 0.3. Alloys and other metal-rich compounds of W are left out in r²SCAN+U, and one of them might lower the mixture."], "on_the_method": {"known_error": "We have no test on magnets or on bands as narrow as its holes', whose masses depend strongly on the functional and the U, and whose real carriers often hop as small polarons."}}, "run_times": {"this_property": ["r²SCAN+U single point with band energies, 6 runs (20 atoms, 175 k-points, spin-polarised): from 32 s (bands at 1 k-point) to 2.9 min (bands at 268 k-points) on 16 vCPUs (Intel Xeon), summing to 11 min.", "BoltzTraP2, band interpolation and Boltzmann transport (20 atoms, 8 bands, 635 irreducible k-points): 7 s on 4 vCPUs (AMD EPYC).", "Together these used 2.8 vCPU-hours."]}}